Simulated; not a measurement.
{"series": "The ions of M(C6H6), in the gas", "what_changes": "the central atom, M", "about": "These values are gathered from the members' own records, and the series may have further members that aren't given here. A pair of members is compared in the methods that have both. The methods disagree on it if two put it in opposite orders, each by more than any stated margin, and it's otherwise too close to tell if one is within that margin. Signs are counted likewise. A percentage is null where the mean size is within the margin. Agreement between methods doesn't show that they're right.", "quantities": [{"quantity": "the vertical ionisation energy, in eV", "methods_and_checks": ["Single points in PySCF, in a triple-zeta basis with diffuse functions (quadruple zeta for CCSD(T)), on ωB97X-D3(BJ) structures, with a shared spin–orbit shift and, unless the value is vertical, zero-point energy. A member may never have been made. The check that follows covers only the members that are marked as within it. On 24 measured vertical ionisation energies of transition metals' compounds (d⁰ and d¹⁰ halides and oxides, metallocenes and two carbonyls), ωB97M-V is off by a mean of 0.22 eV (2.3%), which passes the limit of 5% that was set beforehand, as do its trends."], "members": [{"member": "Cr(C6H6)", "ωB97M-V": 5.23, "PBE0-D3(BJ)": 5.51, "r²SCAN-D4": 5.83, "B2GP-PLYP-D3(BJ)": 5.3, "CCSD(T)": 5.41}, {"member": "Mo(C6H6)", "ωB97M-V": 5.89, "PBE0-D3(BJ)": 5.81, "r²SCAN-D4": 5.81, "B2GP-PLYP-D3(BJ)": 5.95, "CCSD(T)": 5.93}, {"member": "W(C6H6)", "note": "The singlet of W(C6H6) lies too close to its triplet to be sure of its spin.", "ωB97M-V": 5.81, "PBE0-D3(BJ)": 5.95, "r²SCAN-D4": 6.03, "B2GP-PLYP-D3(BJ)": 5.93, "CCSD(T)": 6.02}, {"member": "Fe(C6H6)", "note": "In ωB97M-V, Fe(C6H6) is a mixture of spins (⟨S²⟩ is 2.20, against 2.00 for a pure triplet), and no energy is corrected for that.", "ωB97M-V": 5.91, "PBE0-D3(BJ)": 5.97, "r²SCAN-D4": 6.29, "B2GP-PLYP-D3(BJ)": 5.82, "CCSD(T)": 6.26}, {"member": "Ru(C6H6)", "ωB97M-V": 6.17, "PBE0-D3(BJ)": 6.31, "r²SCAN-D4": 6.37, "B2GP-PLYP-D3(BJ)": 6.42, "CCSD(T)": 6.31}], "agreement": {"margin": 0.05, "all methods": {"on_each_member's_sign": {"agree": 5, "disagree": 0}, "on_each_pair's_order": {"agree": 5, "disagree": 3, "too_close_to_tell": 2}}, "PBE0-D3(BJ) against ωB97M-V": {"on_each_member's_sign": {"agree": 5, "disagree": 0}, "on_each_pair's_order": {"agree": 7, "disagree": 1, "too_close_to_tell": 2}, "mean_difference": 0.108, "mean_absolute_difference_as_percent_of_the_mean_size": 2.4, "mean_absolute_difference_in_changes_between_members_as_percent_of_their_mean_size": 40.4}, "r²SCAN-D4 against ωB97M-V": {"on_each_member's_sign": {"agree": 5, "disagree": 0}, "on_each_pair's_order": {"agree": 7, "disagree": 1, "too_close_to_tell": 2}, "mean_difference": 0.264, "mean_absolute_difference_as_percent_of_the_mean_size": 5.1, "mean_absolute_difference_in_changes_between_members_as_percent_of_their_mean_size": 77.8}, "B2GP-PLYP-D3(BJ) against ωB97M-V": {"on_each_member's_sign": {"agree": 5, "disagree": 0}, "on_each_pair's_order": {"agree": 7, "disagree": 1, "too_close_to_tell": 2}, "mean_difference": 0.082, "mean_absolute_difference_as_percent_of_the_mean_size": 2.0, "mean_absolute_difference_in_changes_between_members_as_percent_of_their_mean_size": 37.4}, "CCSD(T) against ωB97M-V": {"on_each_member's_sign": {"agree": 5, "disagree": 0}, "on_each_pair's_order": {"agree": 7, "disagree": 1, "too_close_to_tell": 2}, "mean_difference": 0.184, "mean_absolute_difference_as_percent_of_the_mean_size": 3.2, "mean_absolute_difference_in_changes_between_members_as_percent_of_their_mean_size": 34.8}}}, {"quantity": "the adiabatic ionisation energy, in eV", "methods_and_checks": ["Single points in PySCF, in a triple-zeta basis with diffuse functions (quadruple zeta for CCSD(T)), on ωB97X-D3(BJ) structures, with a shared spin–orbit shift and, unless the value is vertical, zero-point energy. A member may never have been made. Each ion has the lowest form that any start reached. Other isomers weren't searched for, and may lie lower. The check that follows covers only the members that are marked as within it. On 23 measured adiabatic ionisation energies of transition metals' compounds (small oxides, carbonyls, Cp compounds and three monofluorides), ωB97M-V is off by a mean of 0.22 eV (2.9%), which passes the limit of 5% that was set beforehand, as do its trends."], "members": [{"member": "Cr(C6H6)", "ωB97M-V": 5.02, "PBE0-D3(BJ)": 5.36, "r²SCAN-D4": 5.57, "B2GP-PLYP-D3(BJ)": 5.19, "CCSD(T)": 5.18}, {"member": "Mo(C6H6)", "ωB97M-V": 5.89, "PBE0-D3(BJ)": 5.81, "r²SCAN-D4": 5.81, "B2GP-PLYP-D3(BJ)": 5.95, "CCSD(T)": 5.93}, {"member": "W(C6H6)", "note": "The singlet of W(C6H6) lies too close to its triplet to be sure of its spin.", "ωB97M-V": 5.82, "PBE0-D3(BJ)": 5.93, "r²SCAN-D4": 5.99, "B2GP-PLYP-D3(BJ)": 5.94, "CCSD(T)": 6.04}, {"member": "Fe(C6H6)", "note": "ωB97M-V is 0.59 eV from CCSD(T) for this value, so the main value is unsure. In ωB97M-V, Fe(C6H6) is a mixture of spins (⟨S²⟩ is 2.20, against 2.00 for a pure triplet), and no energy is corrected for that. Its own record has more doubts.", "ωB97M-V": 5.42, "PBE0-D3(BJ)": 5.57, "r²SCAN-D4": 6.04, "B2GP-PLYP-D3(BJ)": 5.35, "CCSD(T)": 6.01}, {"member": "Ru(C6H6)", "ωB97M-V": 6.14, "PBE0-D3(BJ)": 6.27, "r²SCAN-D4": 6.33, "B2GP-PLYP-D3(BJ)": 6.37, "CCSD(T)": 6.28}], "agreement": {"margin": 0.05, "all methods": {"on_each_member's_sign": {"agree": 5, "disagree": 0}, "on_each_pair's_order": {"agree": 7, "disagree": 2, "too_close_to_tell": 1}}, "PBE0-D3(BJ) against ωB97M-V": {"on_each_member's_sign": {"agree": 5, "disagree": 0}, "on_each_pair's_order": {"agree": 9, "disagree": 1}, "mean_difference": 0.13, "mean_absolute_difference_as_percent_of_the_mean_size": 2.9, "mean_absolute_difference_in_changes_between_members_as_percent_of_their_mean_size": 32.5}, "r²SCAN-D4 against ωB97M-V": {"on_each_member's_sign": {"agree": 5, "disagree": 0}, "on_each_pair's_order": {"agree": 7, "disagree": 2, "too_close_to_tell": 1}, "mean_difference": 0.29, "mean_absolute_difference_as_percent_of_the_mean_size": 5.7, "mean_absolute_difference_in_changes_between_members_as_percent_of_their_mean_size": 65.7}, "B2GP-PLYP-D3(BJ) against ωB97M-V": {"on_each_member's_sign": {"agree": 5, "disagree": 0}, "on_each_pair's_order": {"agree": 9, "disagree": 0, "too_close_to_tell": 1}, "mean_difference": 0.102, "mean_absolute_difference_as_percent_of_the_mean_size": 2.3, "mean_absolute_difference_in_changes_between_members_as_percent_of_their_mean_size": 26.2}, "CCSD(T) against ωB97M-V": {"on_each_member's_sign": {"agree": 5, "disagree": 0}, "on_each_pair's_order": {"agree": 7, "disagree": 2, "too_close_to_tell": 1}, "mean_difference": 0.23, "mean_absolute_difference_as_percent_of_the_mean_size": 4.1, "mean_absolute_difference_in_changes_between_members_as_percent_of_their_mean_size": 43.5}}}, {"quantity": "the adiabatic electron affinity, in eV", "methods_and_checks": ["Single points in PySCF, in a triple-zeta basis with diffuse functions (quadruple zeta for CCSD(T)), on ωB97X-D3(BJ) structures, with a shared spin–orbit shift and, unless the value is vertical, zero-point energy. A member may never have been made. Each ion has the lowest form that any start reached. Other isomers weren't searched for, and may lie lower. The check that follows covers only the members that are marked as within it. On 36 measured adiabatic electron affinities of transition metals' compounds (mostly oxides and carbonyls, with only two halides), ωB97M-V is off by a mean of 0.20 eV (9.8%), which passes the limit of 12% that was set beforehand, as do its trends."], "members": [{"member": "Cr(C6H6)", "note": "Cr(C6H6)⁻ has 6 stretched or broken Cr–C bonds (4.41, 4.43, 5.73, 5.76, 6.81, 6.83 Å). Without the long bonds, its pieces are Cr (Hirshfeld charge -0.88) and C6H6 (Hirshfeld charge -0.12). So this value isn't comparable with an intact ion's.", "ωB97M-V": 0.63, "PBE0-D3(BJ)": 0.26, "r²SCAN-D4": 0.18, "B2GP-PLYP-D3(BJ)": 0.33, "CCSD(T)": 0.47}, {"member": "Mo(C6H6)", "ωB97M-V": 0.35, "PBE0-D3(BJ)": 0.51, "r²SCAN-D4": 0.59, "B2GP-PLYP-D3(BJ)": 0.56, "CCSD(T)": 0.65}, {"member": "W(C6H6)", "note": "The singlet of W(C6H6) lies too close to its triplet to be sure of its spin. The quartet of W(C6H6)⁻ lies too close to its doublet to be sure of its spin.", "ωB97M-V": 0.81, "PBE0-D3(BJ)": 0.84, "r²SCAN-D4": 0.92, "B2GP-PLYP-D3(BJ)": 1.02, "CCSD(T)": 1.04}, {"member": "Fe(C6H6)", "note": "In ωB97M-V, Fe(C6H6) is a mixture of spins (⟨S²⟩ is 2.20, against 2.00 for a pure triplet), and no energy is corrected for that. The doublet of Fe(C6H6)⁻ lies too close to its quartet to be sure of its spin. Its own record has more doubts.", "ωB97M-V": 0.24, "PBE0-D3(BJ)": 0.49, "r²SCAN-D4": 0.62, "B2GP-PLYP-D3(BJ)": 0.19, "CCSD(T)": 0.5}, {"member": "Ru(C6H6)", "note": "ωB97M-V is 0.35 eV from CCSD(T) for this value, so the main value is unsure. Its own record has more doubts.", "ωB97M-V": 0.26, "PBE0-D3(BJ)": 0.45, "r²SCAN-D4": 0.65, "B2GP-PLYP-D3(BJ)": 0.48, "CCSD(T)": 0.61}], "agreement": {"margin": 0.05, "all methods": {"on_each_member's_sign": {"agree": 5, "disagree": 0}, "on_each_pair's_order": {"agree": 4, "disagree": 4, "too_close_to_tell": 2}}, "PBE0-D3(BJ) against ωB97M-V": {"on_each_member's_sign": {"agree": 5, "disagree": 0}, "on_each_pair's_order": {"agree": 5, "disagree": 3, "too_close_to_tell": 2}, "mean_difference": 0.052, "mean_absolute_difference_as_percent_of_the_mean_size": 43.7, "mean_absolute_difference_in_changes_between_members_as_percent_of_their_mean_size": 92.7}, "r²SCAN-D4 against ωB97M-V": {"on_each_member's_sign": {"agree": 5, "disagree": 0}, "on_each_pair's_order": {"agree": 4, "disagree": 4, "too_close_to_tell": 2}, "mean_difference": 0.134, "mean_absolute_difference_as_percent_of_the_mean_size": 68.6, "mean_absolute_difference_in_changes_between_members_as_percent_of_their_mean_size": 129.1}, "B2GP-PLYP-D3(BJ) against ωB97M-V": {"on_each_member's_sign": {"agree": 5, "disagree": 0}, "on_each_pair's_order": {"agree": 7, "disagree": 2, "too_close_to_tell": 1}, "mean_difference": 0.058, "mean_absolute_difference_as_percent_of_the_mean_size": 43.2, "mean_absolute_difference_in_changes_between_members_as_percent_of_their_mean_size": 86.1}, "CCSD(T) against ωB97M-V": {"on_each_member's_sign": {"agree": 5, "disagree": 0}, "on_each_pair's_order": {"agree": 5, "disagree": 2, "too_close_to_tell": 3}, "mean_difference": 0.196, "mean_absolute_difference_as_percent_of_the_mean_size": 56.8, "mean_absolute_difference_in_changes_between_members_as_percent_of_their_mean_size": 72.2}}}, {"quantity": "the peak of the total cross section for ionisation by electrons, in Å²", "methods_and_checks": ["The binary-encounter-Bethe (BEB) model, on PySCF's Hartree–Fock orbitals with its threshold moved to DFT's ionisation energy, or on G₀W₀'s levels from ωB97X-D3(BJ). Both have core potentials beyond Ne. On 1 measured peak cross section of a transition metal's compound, BEB on Hartree–Fock's levels is off by 0.30 Å² (2.0%), but that is too few to judge."], "members": [{"member": "Cr(C6H6)", "BEB on Hartree–Fock's levels": 16.8, "BEB on G₀W₀'s levels": 20.3}, {"member": "Mo(C6H6)", "BEB on Hartree–Fock's levels": 22.3, "BEB on G₀W₀'s levels": 24.8}, {"member": "W(C6H6)", "note": "The singlet of W(C6H6) lies too close to its triplet to be sure of its spin.", "BEB on Hartree–Fock's levels": 19.7, "BEB on G₀W₀'s levels": 22.2}, {"member": "Fe(C6H6)", "note": "In ωB97M-V, Fe(C6H6) is a mixture of spins (⟨S²⟩ is 2.20, against 2.00 for a pure triplet), and no energy is corrected for that.", "BEB on Hartree–Fock's levels": 17.2, "BEB on G₀W₀'s levels": 20.4}, {"member": "Ru(C6H6)", "BEB on Hartree–Fock's levels": 20.8, "BEB on G₀W₀'s levels": 24.0}], "agreement": {"BEB on G₀W₀'s levels against BEB on Hartree–Fock's levels": {"on_each_member's_sign": {"agree": 5, "disagree": 0}, "on_each_pair's_order": {"agree": 10, "disagree": 0}, "mean_difference": 2.98, "mean_absolute_difference_as_percent_of_the_mean_size": 15.4, "mean_absolute_difference_in_changes_between_members_as_percent_of_their_mean_size": 18.5}}}, {"quantity": "the mean static electronic polarisability, in Å³", "methods_and_checks": ["ωB97M-V without its VV10 term, in PySCF, with all electrons in x2c-TZVPPall and diffuse functions. The polarisability is the electronic part alone, from the dipole in small static fields. The check that follows covers only the members that are marked as within it. On 16 measured polarisabilities (of hydrides, halides, three metallocenes and OsO4), ωB97M-V is off by a mean of 0.31 Å³ (3.6%), which passes the limit of 6% that was set beforehand, as do its trends."], "members": [{"member": "Cr(C6H6)", "ωB97M-V": 21.4}, {"member": "Mo(C6H6)", "ωB97M-V": 15.7}, {"member": "W(C6H6)", "note": "The singlet of W(C6H6) lies too close to its triplet to be sure of its spin.", "ωB97M-V": 21.4}, {"member": "Fe(C6H6)", "note": "In ωB97M-V, Fe(C6H6) is a mixture of spins (⟨S²⟩ is 2.20, against 2.00 for a pure triplet), and no energy is corrected for that.", "ωB97M-V": 13.4}, {"member": "Ru(C6H6)", "ωB97M-V": 14.9}]}]}